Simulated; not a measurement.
{"formula": "BaZn4Ga2", "space_group": "Cmmm", "property": "Bader charges", "method": {"name": "r²SCAN, with Bader's analysis of the density", "program": "our DFT code", "known_error": "In our tests on over 100 crystals, our DFT code's and VASP's mean charges of an element differed by 0.01 e in the median, and by about 0.3 e at most, in perchlorates, where our DFT code's match a calculation with all the electrons."}, "notes": ["Sites are numbered by element in the order of the structure's list, and are given only where an element's atoms differ by 0.05 e or more.", "A Bader charge is not an oxidation state: in a salt it's usually smaller, and in an alloy it also counts how the atoms share the space.", "Our own script averages the atoms' charges, and gives any maximum of the density on a bond between two like atoms of a non-metal or metalloid to those atoms.", "Electrons between the atoms, as in an electride, count as an atom's unless the density has a maximum there."], "values": {"mean_charges_e": {"Ba": 1.18, "Zn": -0.09, "Ga": -0.41}, "charges_of_unlike_sites_e": {"Zn1": -0.14, "Zn2": -0.04}, "mean_basin_volumes_Å3": {"Ba": 25.8, "Zn": 17.3, "Ga": 21.3}}, "structure": {"cell": {"a": 4.369, "b": 14.429, "c": 4.366}, "sites": [["Ba", "2a", 0, 0, 0], ["Zn", "4i", 0, 0.3052, 0], ["Zn", "4j", 0, 0.1919, 0.5], ["Ga", "4j", 0, 0.4028, 0.5]], "relaxed_in": "r²SCAN", "starting_structure": "a calculated one from the Alexandria database"}, "ground_state": {"method": "r²SCAN", "program": "our DFT code", "energy_above_hull_meV_per_atom": 92, "magnetic_order": "none"}, "run_times": {"this_property": ["Our DFT code, r²SCAN single point with Bader charges (7 atoms, 672 k-points): 19 s on 4 vCPUs (AMD EPYC)."]}}